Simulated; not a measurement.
{"formula": "Ta2NiRu", "space_group": "I4/mmm", "property": "Mössbauer parameters", "of": {"nucleus": "99Ru"}, "method": {"name": "r²SCAN", "program": "dft", "known_error": "In our tests its isomer shifts missed 11 measured ones by 0.06 mm/s on average, of a range of 1.9."}, "notes": ["The parameters are for atoms at rest. Velocities are for the γ ray of 89.4 keV. The coupling is eQVzz, for the excited level's tabulated quadrupole moment Q of +231 mb (Stone, IAEA, INDC(NDS)-0833, 2021).", "The isomer shift is against Ru metal, from the density at the nucleus by a straight line that is fitted to the measured shifts of 11 sites. Four of those are complex ions, which we calculated in salts of our own choice. We haven't compared this nucleus's calculated couplings with measured ones.", "Spin–orbit coupling is left out, which can move the gradients at and beside Ta. In our tests it moved some heavy elements' by next to nothing, and Bi's in Bi₂Se₃ by over half."], "structure": {"cell": {"a": 4.043, "c": 7.297}, "sites": [["Ta", "4d", 0, 0.5, 0.25], ["Ni", "2a", 0, 0, 0], ["Ru", "2b", 0, 0, 0.5]], "relaxed_in": "r²SCAN", "starting_structure": "a calculated one from the Alexandria database"}, "values": {"sites": {"Ru": {"isomer_shift_mm_per_s": 0.15, "quadrupole_coupling_mm_per_s": -0.04, "Vzz_1e21_V_per_m2": -0.55, "asymmetry": 0, "Vzz_axis": "along c"}}}, "ground_state": {"method": "r²SCAN", "program": "dft", "energy_above_hull_meV_per_atom": 112, "magnetic_order": "none"}, "notes_on_the_results": {"notes": ["By Löwdin's projections, Ru's d orbitals hold 7.34 electrons, and dxy + dx²−y² − (dxz + dyz)/2 − dz² is +0.05, with z along the axis of Vzz. These counts move charge from anions to cations, so they compare only between sites with like neighbours, and to about 0.03 electron. A positive imbalance makes Vzz more positive, but uneven p orbitals, which aren't counted, often outweigh it."]}, "run_times": {"this_property": ["r²SCAN single point with electric field gradients (4 atoms, 18,000 k-points): 20 s on 16 vCPUs (Intel Xeon).", "r²SCAN single point with electric field gradients (4 atoms, 6,400 k-points): 51 s on 4 vCPUs (Intel Xeon).", "r²SCAN single point (4 atoms, 3,456 k-points): 55 s on 4 vCPUs (Intel Xeon).", "Together these used 12 vCPU-minutes."]}}